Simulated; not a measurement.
{"title": "On fluorinated monoclinic ZrO₂(-111), with 18.0 F per nm², one Zr atom takes 1 H in exchange for the surface's halide", "sort": "ligand exchange", "process": "A model of a step in thermal atomic layer etching. Materials and reagents are varied systematically, so this pair needn't be a known or workable etch.", "surface": "fluorinated monoclinic ZrO₂(-111), with 18.0 F per nm². The reacting atom is one of the top Zr atoms, chosen for its bonds to F. As prepared it has 5 F and 3 O as neighbours, of which 1 F is terminal. But the starting surface here is a rebuilt form that a search found, 0.85 eV below the prepared one in r²SCAN+rVV10, in which the Zr atom has already come out onto the surface, 6.4 Å from its site, and has 6 F as neighbours. An O and an F have also traded sites 8 Å from that atom, which gives 0.2 eV of that gain.", "notation": "Each energy is that of its equation's right side less the left, so it's negative where energy is released. What isn't in square brackets is a gas.", "series": [{"series": "On fluorides and fluorinated surfaces, a metal atom takes 1 H in exchange for the surface's halide", "what_changes": "the surface", "here": "fluorinated monoclinic ZrO₂(-111), with 18.0 F per nm²"}, {"series": "On fluorinated monoclinic ZrO₂(-111), with 18.0 F per nm², one Zr atom takes 1 of an anionic ligand in exchange for the surface's halide", "what_changes": "the ligand", "here": "H"}, {"series": "On fluorinated monoclinic ZrO₂(-111), with 18.0 F per nm², one Zr atom takes one H after another", "what_changes": "their number", "here": 1}], "method": {"slab": "The slab was cut from the bulk crystal, with 3 trilayers, of which the lowest is held. Some of the top layer's O were each exchanged for two F, at places that were sought with the learned potential PET-MAD and ranked in r²SCAN+rVV10. That layer is an oxyfluoride, with about a quarter of the F below the surface. Its back has the same ending, which is held too. For this record DFT relaxed all but the 48 held atoms of the slab's 132 (Zr₃₆O₄₈F₄₈), in a periodic cell of 11.97 by 12.18 Å at 114° (1.33 nm²) that is 30 Å high.", "dft": "Plane-wave PAW DFT in our DFT code, with a cutoff of 570 eV (around which the plane waves fade out), the Γ point alone, Gaussian smearing of 0.02 eV and a dipole correction. Each gas is one molecule in a box, at the same cutoff. Structures were converged on r²SCAN+rVV10's own forces, to 0.03 eV/Å unless a doubt says otherwise, by our optimiser, in which a learned potential only chooses the next point. Each energy is then a single point with a search for lower electronic states, magnetic ones included. The values in HSE06-D3(BJ), rev-vdW-DF2, RPBE and ωB97M-V are such single points on r²SCAN+rVV10's structures, and not those methods' own minima or saddles. RPBE has no dispersion term, so can put a state that dispersion binds, as it does a large adsorbed molecule, far too high.", "search": "Each changed surface was searched with the potential PET-MAD-S 1.6, learned from r²SCAN without spin, with D3(BJ) added, in 432 to 768 relaxations from random starts, short hot dynamics, ligands placed anew and hops of anions. Only forms in which every ligand is whole and bonded to the reacting atom, and no other metal atom has moved by over 1.6 Å, were counted. Those counts include a deeper search, from new starts and with more moves of anions, for the starting surface, the surface with 1 H on its Zr atom and 1 F fewer and the surface without its Zr atom and 4 F. The prepared surface stays the start unless DFT puts another form over 0.1 eV lower. A further search began from a form of the state before that DFT had relaxed. The vacancy was also searched without the limit on moves, which found nothing over 0.1 eV below the given form. More starts were then made from these states' forms and their relatives' (with other ligands, or more or fewer, on this slab or a like one), and most were first relaxed and ranked with a second learned potential. Such a start led DFT to the given form of [the starting surface], [the surface with 1 H on its Zr atom and 1 F fewer] and [the surface without its Zr atom and 4 F]. This record's counts and times leave out that ranking, and the starts that weren't kept. Molecules' shapes and spins were searched with the learned potential OrbMol-v2. DFT relaxed the lowest one or few of each, and its own lowest is given. A lower form may exist."}, "known_errors": ["This sort missed our check against the temperatures at which chlorosilanes and TiCl₄ begin to etch fluoride powders, which tests only an order. Over 17 cases, the energy of an atom's whole removal from one flat face in r²SCAN+rVV10 put 28 of 38 like pairs (74%) in the measured order, where the mark was 75% and chance gives 50%. Those cases rest on seven slabs, and no other ligand or sort of surface was tested.", "A search with twice the effort and another seed led DFT to a form of one of the changed surfaces over 0.1 eV lower in 11 of 46 repeated cases (by up to 1.33 eV). Those repeats were made without any deeper search. On halides, slabs with 1.5 to 2.1 times the atoms changed 12 cases' energies by 0.076 eV on average (2.1% of their mean size), and by at most 0.22. VASP, on the same structures and where it found the same total moments, changed 26 cases' energies by 0.035 eV on average (1.3% of their mean size), and by at most 0.18. A finer k-mesh changed 24 cases' energies by 0.007 eV on average (0.2% of their mean size), and by at most 0.08.", "With two or more ligands on the atom, one search alone can miss a far lower form. ", "Molecules and crystals passed our check of the changes between like cases, against measured or tabulated enthalpies, which include the vibrations that these energies lack. r²SCAN+rVV10's mean errors, with their shares of the enthalpies' mean size, were 0.17 eV (5%) for 19 sublimations of halides, 0.10 eV (9%) for 13 gaseous dimers and adducts, 0.31 eV (33%) for 9 gas reactions that each exchange two to four F for Cl (half of it from InF₃ alone) and 0.33 eV (35%) for 4 reactions that form gaseous acetylacetonates. In the first two groups its values mostly lie above the enthalpies. On r²SCAN+rVV10's structures the four shares were 4, 8, 50 and 52% in HSE06-D3(BJ); 11, 10, 39 and 46% in rev-vdW-DF2; 43, 42, 41 and 53% in RPBE; 4, 5, 35 and 24% in ωB97M-V.", "Energies are electronic ones, extrapolated to no smearing, with no zero-point, thermal or entropy terms and no spin–orbit coupling. They hold for this slab and coverage, and the slab's size wasn't varied for this case.", "These are differences between minima. No barrier was calculated, nor any decomposition of the ligands, and each gas is the one written molecule, though some would condense or form larger ones."], "doubts": ["Some of these results are doubtful; see the notes after them."], "values": [{"quantity": "energy to take up the last ligand from its acid", "definition": "[the starting surface] + H₂ → [the surface with 1 H on its Zr atom and 1 F fewer] + HF", "eV": {"r²SCAN+rVV10": 1.9, "HSE06-D3(BJ)": 1.86, "rev-vdW-DF2": 2.22, "RPBE": 3.6, "ωB97M-V": 1.89}, "agreement": "The 4 methods with dispersion agree on the sign, and span 0.36 eV, or 19% of r²SCAN+rVV10's value. RPBE, without dispersion, has the same sign as r²SCAN+rVV10."}, {"quantity": "energy for the atom to leave with its ligands", "definition": "[the surface with 1 H on its Zr atom and 1 F fewer] → [the surface without its Zr atom and 4 F] + ZrHF₃", "eV": {"r²SCAN+rVV10": 3.01, "HSE06-D3(BJ)": 2.67, "rev-vdW-DF2": 2.08, "RPBE": -0.6, "ωB97M-V": 2.93}, "agreement": "The 4 methods with dispersion agree on the sign, and span 0.93 eV, or 31% of r²SCAN+rVV10's value. RPBE, without dispersion, has the opposite sign to r²SCAN+rVV10."}, {"quantity": "energy for the atom to leave as its plain halide", "definition": "[the starting surface] → [the surface without its Zr atom and 4 F] + ZrF₄", "eV": {"r²SCAN+rVV10": 2.66, "HSE06-D3(BJ)": 2.46, "rev-vdW-DF2": 2.09, "RPBE": 0.89, "ωB97M-V": 2.71}, "agreement": "The 4 methods with dispersion agree on the sign, and span 0.62 eV, or 23% of r²SCAN+rVV10's value. RPBE, without dispersion, has the same sign as r²SCAN+rVV10."}, {"quantity": "energy of the whole removal from this site", "definition": "[the starting surface] + H₂ → [the surface without its Zr atom and 4 F] + ZrHF₃ + HF", "eV": {"r²SCAN+rVV10": 4.91, "HSE06-D3(BJ)": 4.53, "rev-vdW-DF2": 4.3, "RPBE": 3.0, "ωB97M-V": 4.82}, "agreement": "The 4 methods with dispersion agree on the sign, and span 0.61 eV, or 12% of r²SCAN+rVV10's value. RPBE, without dispersion, has the same sign as r²SCAN+rVV10."}, {"quantity": "energy to take up the last ligand from another reagent", "definition": "[the starting surface] + SiH₄ → [the surface with 1 H on its Zr atom and 1 F fewer] + SiH₃F", "eV": {"r²SCAN+rVV10": 0.74, "HSE06-D3(BJ)": 0.86, "rev-vdW-DF2": 1.12, "RPBE": 2.62, "ωB97M-V": 0.78}, "agreement": "The 4 methods with dispersion agree on the sign, and span 0.38 eV, or 51% of r²SCAN+rVV10's value. RPBE, without dispersion, has the same sign as r²SCAN+rVV10."}, {"quantity": "energy of the whole removal from this site by that reagent", "definition": "[the starting surface] + SiH₄ → [the surface without its Zr atom and 4 F] + ZrHF₃ + SiH₃F", "eV": {"r²SCAN+rVV10": 3.75, "HSE06-D3(BJ)": 3.53, "rev-vdW-DF2": 3.2, "RPBE": 2.02, "ωB97M-V": 3.72}, "agreement": "The 4 methods with dispersion agree on the sign, and span 0.55 eV, or 15% of r²SCAN+rVV10's value. RPBE, without dispersion, has the same sign as r²SCAN+rVV10."}], "notes": ["In the search for the surface with 1 H on its Zr atom and 1 F fewer, the learned potential met a form 1.29 eV below the given one, in which a ligand broke up or bonded to another atom than a metal's, and which DFT didn't calculate. That potential is unreliable where electrons pass to such a metal: it put a hydride on ZrF₄ 2.2 eV lower with its H moved to an F, which in r²SCAN+rVV10 is 2.7 eV higher.", "With 1 H, 1 of the surface's own O has changed site. That state's energy includes this, on which the methods can differ much.", "With 1 H, the Zr atom has sunk back towards the slab, which undoes part of the rebuilding."], "states": {"about": "All of these are r²SCAN+rVV10's, unless a key names another method. An atom's number is its place in the cell, and a bonded neighbour is any atom within about 1.3 times the sum of the covalent radii. A slab's gap and edges are those of the whole thin slab at its k-points, surface states and underside included, so they aren't the material's own. Where a molecule has no bound empty level, its LUMO is a state of its box. The dipole is the whole cell's, and is positive where its positive end is on top. Numbers differ from state to state. Positions are those of the reacting atom, its ligands and their bonded neighbours, or of the atoms around a vacancy, with the vacuum along +z.", "each": [{"state": "the starting surface", "formula": "Zr₃₆O₄₈F₄₈", "other_starts_relaxed_by_dft_lie_higher_by_eV": [0.19, 0.33, 0.33, 0.37, 0.37, 0.43, 0.43, 0.85], "bonded_neighbours_Å": {"Zr112": "F128 1.89, F131 1.89, F95 1.90, F124 2.22, F130 2.22, F127 2.24"}, "bonds_that_tie_it_to_the_surface_Å": {"Zr112": [2.22, 2.22, 2.24]}, "bader_charges_e": {"Zr112": 2.82}, "gap_eV": {"r²SCAN+rVV10": 4.6, "HSE06-D3(BJ)": 5.74}, "band_edges_from_the_vacuum_eV": {"r²SCAN+rVV10": {"highest_filled": -9.79, "lowest_empty": -5.18}, "HSE06-D3(BJ)": {"highest_filled": -10.65, "lowest_empty": -4.91}}, "dipole_e_Å": -0.2, "positions_Å": "F95 0.27 -3.77 18.82; Zr112 -0.48 -2.16 18.16; F124 -1.20 -0.70 16.65; F127 0.88 -2.41 16.40; F128 -1.99 -1.82 19.26; F130 -1.85 -3.40 16.92; F131 0.73 -0.84 18.77"}, {"state": "the surface with 1 H on its Zr atom and 1 F fewer", "formula": "Zr₃₆HO₄₈F₄₇", "other_starts_relaxed_by_dft_lie_higher_by_eV": [0.33, 0.41, 0.48, 0.62, 0.66, 0.88, 0.92, 0.93, 0.93], "bonded_neighbours_Å": {"Zr112": "F130 1.88, F118 2.17, F102 2.19, F117 2.29, F94 2.43, O109 2.01, O88 2.24, H132 2.01"}, "bonds_that_tie_it_to_the_surface_Å": {"Zr112": [2.01, 2.17, 2.19, 2.24, 2.29, 2.43]}, "ligands'_bonds_to_metal_atoms_Å": ["H: H132–Zr107 2.01, H132–Zr112 2.01"], "rise_from_its_starting_place_Å": -2.83, "bader_charges_e": {"Zr112": 2.71, "H132": -0.5}, "gap_eV": {"r²SCAN+rVV10": 4.03, "HSE06-D3(BJ)": 4.98}, "band_edges_from_the_vacuum_eV": {"r²SCAN+rVV10": {"highest_filled": -9.31, "lowest_empty": -5.28}, "HSE06-D3(BJ)": {"highest_filled": -10.02, "lowest_empty": -5.04}}, "dipole_e_Å": -0.29, "positions_Å": "O88 -2.97 3.81 13.66; F94 -0.29 2.71 13.39; F102 -0.17 4.99 14.39; Zr107 -4.28 2.11 14.67; O109 -2.21 1.68 14.97; Zr112 -1.51 3.53 15.33; F117 -2.42 5.62 15.45; F118 0.33 2.45 15.74; F130 -1.34 3.92 17.16; H132 -3.44 3.45 15.91"}, {"state": "H₂", "formula": "H₂", "bonded_neighbours_Å": {"H1": "H2 0.74"}, "bader_charges_e": {"H1": 0.0, "H2": 0.0}}, {"state": "HF", "formula": "HF", "bonded_neighbours_Å": {"H1": "F2 0.92"}, "bader_charges_e": {"H1": 0.72, "F2": -0.72}}, {"state": "the surface without its Zr atom and 4 F", "formula": "Zr₃₅O₄₈F₄₄", "other_starts_relaxed_by_dft_lie_higher_by_eV": [0.06, 0.09, 0.1, 0.12, 0.15, 1.17, 1.21, 1.3, 1.33, 1.37], "bonded_neighbours_Å": {"F123": "Zr105 1.89", "F126": "Zr111 1.89", "F121": "Zr102 1.89", "Zr105": "F123 1.89, F99 2.23, O92 2.12, O109 2.15, O89 2.19, O86 2.23, O79 2.25", "F124": "Zr106 1.90", "Zr112": "F127 1.88, F117 2.12, F100 2.24, F114 2.41, O85 2.06, O109 2.15, O89 2.16", "Zr106": "F124 1.90, F119 2.19, O88 2.11, O108 2.13, O85 2.16, O91 2.25, O80 2.30"}, "gap_eV": {"r²SCAN+rVV10": 4.55, "HSE06-D3(BJ)": 5.69}, "dipole_e_Å": 0.01, "positions_Å": "Zr105 8.45 9.46 14.56; Zr106 14.61 13.20 14.60; Zr112 11.37 10.92 15.24; F121 5.50 10.90 16.69; F123 8.24 9.57 16.44; F124 14.81 12.93 16.47; F126 4.81 7.33 17.01"}, {"state": "ZrHF₃", "formula": "ZrHF₃", "bonded_neighbours_Å": {"Zr1": "H2 1.85, F4 1.89, F5 1.89, F3 1.89"}, "bader_charges_e": {"Zr1": 2.6, "H2": -0.54, "F3": -0.69, "F4": -0.69, "F5": -0.69}, "homo_lumo_gap_eV": {"r²SCAN+rVV10": 5.4, "HSE06-D3(BJ)": 6.43}, "positions_Å": "Zr1 8.40 8.31 8.09; H2 6.68 7.88 8.63; F3 9.31 6.68 7.78; F4 8.25 9.33 6.50; F5 9.20 9.30 9.49"}, {"state": "ZrF₄", "formula": "ZrF₄", "bonded_neighbours_Å": {"Zr1": "F5 1.90, F3 1.90, F2 1.90, F4 1.90"}, "bader_charges_e": {"Zr1": 2.75, "F5": -0.69}}, {"state": "SiH₄", "formula": "SiH₄", "bonded_neighbours_Å": {"Si1": "H2 1.48, H4 1.48, H3 1.48, H5 1.48"}, "bader_charges_e": {"Si1": 2.77, "H5": -0.69}}, {"state": "SiH₃F", "formula": "SiH₃F", "bonded_neighbours_Å": {"Si1": "H3 1.48, H2 1.48, H4 1.48, F5 1.60"}, "bader_charges_e": {"Si1": 2.96, "H4": -0.7, "F5": -0.87}}]}, "notes_on_the_results": {"doubts": ["In the surface with 1 H on its Zr atom and 1 F fewer, 3 atoms that lay over 6 Å from the site have moved by over 0.9 Å, so its energy includes a wider rearrangement, and may depend on the cell."]}, "run_times": ["r²SCAN+rVV10 relaxation in our DFT code, with the learned potential PET-MAD choosing the steps, 40 runs (127 to 132 atoms): 41 to 363 s each on 16 vCPUs (AMD EPYC, AMD EPYC 9755, Intel Xeon).", "r²SCAN+rVV10 single point in our DFT code, with a search for lower electronic states, 40 runs (127 to 132 atoms): 79 to 359 s each on 16 vCPUs (AMD EPYC, AMD EPYC 9755, Intel Xeon, Intel Xeon Platinum 8488C).", "search for low forms with the learned potential PET-MAD and D3(BJ), 9 runs (127 to 132 atoms): 1,352 to 5,855 s each on 16 vCPUs (AMD EPYC, Intel Xeon).", "search for low forms with the learned potential PET-MAD and D3(BJ), 2 runs (132 atoms): 2,909 to 4,368 s each on 32 vCPUs (AMD EPYC, Intel Xeon).", "rev-vdW-DF2 single point in our DFT code, with a search for lower electronic states, 4 runs (127 to 132 atoms): 92 to 159 s each on 16 vCPUs (AMD EPYC 9755).", "RPBE single point in our DFT code, with a search for lower electronic states, 4 runs (127 to 132 atoms): 71 to 87 s each on 16 vCPUs (AMD EPYC 9755).", "HSE06-D3(BJ) single point in our DFT code, with a search for lower electronic states, 4 runs (127 to 132 atoms): 18 to 20 s each on one H100.", "ωB97M-V single point in our DFT code, with a search for lower electronic states, 4 runs (127 to 132 atoms): 46 to 52 s each on one H100.", "search for a molecule's low forms with the learned potential OrbMol-v2, 6 runs (2 to 5 atoms): 13 to 16 s each on 8 vCPUs (AMD EPYC, Intel Xeon).", "r²SCAN+rVV10 relaxation of a molecule in our DFT code, with the learned potential OrbMol-v2 choosing the steps, 6 runs (2 to 5 atoms): 10 to 37 s each on 16 vCPUs (AMD EPYC, Intel Xeon).", "r²SCAN+rVV10 single point of a molecule in our DFT code, with a search for lower electronic states, 6 runs (2 to 5 atoms): 32 to 117 s each on 8 vCPUs (AMD EPYC, Intel Xeon).", "rev-vdW-DF2 single point of a molecule in our DFT code, with a search for lower electronic states, 6 runs (2 to 5 atoms): 16 to 57 s each on 8 vCPUs (AMD EPYC, Intel Xeon).", "RPBE single point of a molecule in our DFT code, with a search for lower electronic states, 6 runs (2 to 5 atoms): 8 to 31 s each on 8 vCPUs (AMD EPYC, Intel Xeon).", "HSE06-D3(BJ) single point of a molecule in our DFT code, with a search for lower electronic states, 5 runs (2 to 5 atoms): 19 to 55 s each on 8 vCPUs (AMD EPYC, Intel Xeon).", "ωB97M-V single point of a molecule in our DFT code, with a search for lower electronic states, 5 runs (2 to 5 atoms): 66 to 266 s each on 8 vCPUs (AMD EPYC, Intel Xeon).", "HSE06-D3(BJ) single point of a molecule in our DFT code, with a search for lower electronic states (5 atoms): 12 s on one H200.", "ωB97M-V single point of a molecule in our DFT code, with a search for lower electronic states (5 atoms): 14 s on one H200."]}